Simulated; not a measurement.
{"material": "amorphous Si₆₅Al₂₇Ti₈ oxide", "family": "silicate, aluminate and oxynitride glasses", "design": {"Al": 27, "Mg": 0, "Sr": 0, "La": 0, "Y": 0, "Sc": 0, "Ta": 0, "Ti": 8, "nitrogen": 0}, "nominal_atomic_percent": {"Si": 22.69, "Al": 9.42, "Ti": 2.79, "O": 65.1}, "method": "A learned potential (a NEP fitted to r²SCAN) cooled 16 melts of about 401 atoms from 3818 K at 7 K/ps in LAMMPS. Anions were kept from pairing in the melts, and any percentage of N in the name is of the anions. The densities and neighbours are the potential's, at 300 K, over the 16 that stayed amorphous. The mean coordination counts the anions around a cation, which lie within 2.4 Å of Al, 2.1 Å of Si and 2.55 Å of Ti. The neighbours are counted in the same way. The rest are means over small cells, which the potential quenched faster. r²SCAN in the DFT code relaxed the atoms without spin, in a cell whose volume the potential had set, and HSE06 was run on the result. A gap lies between a cell's highest filled and lowest empty levels at Γ, so tail and defect states count. The formation energy is from the elements' crystals and O₂ and N₂ molecules, with no correction. The quench is many orders of magnitude faster than any real melt's, and the glass has no hydrogen or pores, so a deposited film may be denser or lighter. This composition may crystallise or unmix when it is really melted.", "check_against_measurements": {"summary": "This method's density was compared with 56 measurements on bulk silicate, aluminate and oxynitride glasses, of which 23 were new after the potential's last refit. It was 4% low on average and 11% low at worst, in the only glass with Ta, and a change between two glasses was off by 3.7% (root mean square). Only one glass had Ti, and every one with nitrogen also had Mg, Sr, Sc, Y or La. The number density is the same quantity over the known mean mass, so it has the same errors. No deposited film was compared, and nor was any gap, formation energy or coordination number.", "properties": {"density": {"bar": "met", "least_change_taken_as_resolved": "8%"}, "number density": {"bar": "met", "least_change_taken_as_resolved": "8%"}}}, "density_g_per_cm3": {"mean": 2.351, "standard_error": 0.008}, "atoms_per_nm3": {"mean": 68.501, "standard_error": 0.233}, "mean_coordination": {"mean": 4.088, "standard_error": 0.004}, "formation_energy_ev_per_atom": {"mean": -2.966, "standard_error": 0.007}, "r2scan_gap_ev": {"mean": 3.248, "standard_error": 0.136}, "hse06_gap_ev": {"mean": 4.615, "standard_error": 0.145}, "each_glass_density_g_per_cm3": [2.358, 2.368, 2.333, 2.363, 2.375, 2.317, 2.328, 2.388, 2.391, 2.342, 2.379, 2.349, 2.369, 2.335, 2.351, 2.267], "neighbours": {"Al": {"O": {"number": 4.134, "distance_angstrom": 1.793}}, "Si": {"O": {"number": 4.0, "distance_angstrom": 1.627}}, "Ti": {"O": {"number": 4.642, "distance_angstrom": 1.92}}}, "small_cells": {"asked": 6, "relaxed": 6, "with_hse06": 6, "whose_relaxation_ended_early": 0, "with_crystalline_order": 0}, "run_times": ["a learned potential's quench at 7 K/ps in LAMMPS, 4 melts to a run, 4 runs (401 atoms): 3,421 to 4,680 s each on 4 vCPUs (AMD EPYC).", "a learned potential's quench of 6 small cells in LAMMPS (80 atoms): 239 s on 4 vCPUs (AMD EPYC).", "r²SCAN relaxation, 6 runs (78 to 83 atoms): 37 to 66 s each on 16 vCPUs (AMD EPYC).", "r²SCAN single point, 6 runs (78 to 83 atoms): 8 to 14 s each on 16 vCPUs (AMD EPYC).", "HSE06 single point, 6 runs (78 to 83 atoms): 11 to 53 s each on 16 vCPUs (AMD EPYC, Intel Xeon)."]}